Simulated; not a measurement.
{"formula": "LaYAg2Sb4", "space_group": "P4mm", "property": "orbital make-up of the electronic states", "method": {"name": "r²SCAN+rVV10, with Löwdin's projections of the states", "program": "our DFT code", "known_error": "In our tests on 61 crystals, our DFT code and VASP agreed within 0.05 eV on a centre and 1 point on a share nine times in ten, but another choice of orbitals often changes a share by 10 to 60% of itself, and typically moves a centre by 0.1 eV, or by 0.3 for an early metal's d and 0.7 for a metal's p."}, "notes": ["Our DFT code projects the states on free atoms' orbitals, made orthogonal by Löwdin's method, and our own script averages over energy, so counts and shares are approximate.", "A shell's centre is the mean energy of the middle 80% of its filled states, over all its element's atoms, and its marks are the means around their 10% and 90% points. Its count includes its share of the bonds, so a formally empty shell has one too.", "Energies are from the Fermi level, and states are counted down to −12 eV, or −17 for La 5d, Y 4d, Sb 5s and Sb 5p. A shell may have gaps between its marks, so its centre is a mean and needn't be a level. Weight in a distant band can pull a mark far out, and the centre too.", "Densities of states are of both spins, and are converged to about 5%, except beside narrow peaks and in dips. Those at the Fermi level are averaged over about 0.1 eV, so beside a steep edge they take in its tail.", "The rest of the states lies in shells that aren't named, such as most elements' outer s, or in no orbital, as between the atoms. Most metals' empty p shells aren't projected on, so their neighbours' counts and shares take in part of that weight.", "The d shells of La and Y are wide enough to take in part of the neighbours' states, so their weight in the filled states and at the Fermi level can be too high.", "The f shell of La is empty in the free atom, so its count is mixed in from other states, and its weight in the filled states and at the Fermi level depends much on the projection.", "These states are calculated without spin–orbit coupling, which would split Sb 5p."], "values": {"filled_shells": {"La 5d": {"electrons_per_atom": 2.3, "centre_eV": -2.49, "lower_mark_eV": null, "upper_mark_eV": -0.6}, "La 4f": {"electrons_per_atom": 0.2, "centre_eV": -1.37, "lower_mark_eV": -5.0, "upper_mark_eV": -0.2}, "Y 4d": {"electrons_per_atom": 2.2, "centre_eV": -2.52, "lower_mark_eV": null, "upper_mark_eV": -0.6}, "Ag 4d": {"electrons_per_atom": 9.8, "centre_eV": -4.82, "lower_mark_eV": -5.6, "upper_mark_eV": -3.5}, "Sb 5s": {"electrons_per_atom": 1.6, "centre_eV": -9.27, "lower_mark_eV": -10.9, "upper_mark_eV": -4.8}, "Sb 5p": {"electrons_per_atom": 3.6, "centre_eV": -2.66, "lower_mark_eV": -5.8, "upper_mark_eV": -0.7}}, "states_at_the_fermi_level_per_eV_per_atom": 0.21, "mean_states_per_eV_per_atom_in_ranges_from_the_fermi_level": {"−1.5 to 0 eV": 0.56, "−0.3 to 0 eV": 0.33, "0 to 0.3 eV": 0.19, "0 to 1.5 eV": 0.19}, "shares_at_the_fermi_level_percent": {"Sb 5p": 63, "La 5d": 10, "Y 4d": 9, "Ag 4d": 5, "Sb 5s": 5, "La 4f": 4, "the rest": 4}, "states_at_the_fermi_level_per_eV_per_atom_of_its_element": {"La 5d": 0.16, "La 4f": 0.062, "Y 4d": 0.15, "Ag 4d": 0.043, "Sb 5s": 0.021, "Sb 5p": 0.26}}, "structure": {"cell": {"a": 4.333, "c": 10.78}, "sites": [["La", "1a", 0, 0, 0], ["Y", "1b", 0.5, 0.5, 0.471], ["Ag", "2c", 0.5, 0, 0.7279], ["Sb", "1a", 0, 0, 0.5546], ["Sb", "1b", 0.5, 0.5, 0.9016], ["Sb", "2c", 0.5, 0, 0.2425]], "relaxed_in": "r²SCAN+rVV10", "starting_structure": "a calculated one from the Open Quantum Materials Database"}, "ground_state": {"method": "r²SCAN+rVV10", "program": "our DFT code", "energy_above_hull_meV_per_atom": 5, "magnetic_order": "none"}, "notes_on_the_results": {"notes": ["Part of La 5d lies far down, among the s bands, which pull its lower mark down to −8.0 eV, so that isn't given as a value.", "Part of Y 4d lies far down, among the s bands, which pull its lower mark down to −8.0 eV, so that isn't given as a value.", "Within 1.5 eV of the Fermi level the density of states, per eV and atom and averaged over about 0.1 eV, is highest (0.76) at the lower end of that range. Within 1.5 eV of the Fermi level it is lowest (0.12) at +0.55 eV."]}, "run_times": {"this_property": ["Our DFT code, r²SCAN+rVV10 single point with density of states (8 atoms, 256 k-points, 1,350-point k-mesh for the density of states): 23 s on 16 vCPUs (AMD EPYC)."]}}